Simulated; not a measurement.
{"reaction": "[Sr(C₂HO₄)(H₂O)₆]⁺ ⇌ [Sr(C₂O₄)(H₂O)₆] + H⁺", "what": "Loss of a proton from Sr(II) with 1 × oxalate, at a net charge of +1", "ligand": {"name": "oxalate", "as_a_neutral_molecule": "C₂H₂O₄", "SMILES_without_its_movable_protons,_and_with_its_donors_numbered": "[O-:1]C(=[O:2])C([O-:3])=[O:4]"}, "about": "An equilibrium in water at 25 °C and infinite dilution, of the sort that decides what wet etches, cleans and polishes dissolve and keep in solution. A complex here has one central atom, and is given in its lowest form found, with whatever number of bound waters that has. Ions and ligands are crossed to fill series, so many of these species would really precipitate, polymerise or react further, or form too slowly to be seen, and none of that is considered.", "series": ["Loss of a proton from M(II) with 1 × oxalate, at a net charge of +1", "Loss of a proton from Sr(II) with 1 × L, at a net charge of +1", "Loss of a proton from Sr(II) with n × oxalate, at a net charge of +3 − 2n", "Loss of a proton from Sr(II) with 1 × oxalate, at a net charge of q"], "method": {"solvent": "There are two models of the water, both inside a continuum. The fuller one gives each solute 12 explicit outer waters, beyond any that are bound to its centre. The other has no outer waters. The continuum has no hydrogen bonds, and hydrates small or highly charged ions too weakly, so without outer waters a reaction that neutralises charge is often too favourable by many powers of ten.", "structures": "The learned potential OrbMol-v2, with a cheap continuum and corrections from DFT, searched the number of bound waters, the donors, the protons' places, the shape and the conformation. The lowest forms were then relaxed in B3LYP-D4 by PySCF, in C-PCM water with SMD's radii, with def2-SVP on H to F, def2-TZVP on heavier atoms (less the main groups' f functions), and diffuse functions on N, chalcogens and halogens. They were ranked by their free energy in ωB97M-V, the main method, less 8 kJ/mol for each bound water, which is our estimate of its gain from outer waters. The lowest was given outer waters, as were any close second and any likely form with one or two more bound waters, which may last only among outer ones. The lowest of those was then taken, by that method and the potential's vibrations, or by DFT's own where those were in doubt. It's used in every method. The model with no outer waters uses the form from which that cluster was begun, which needn't be its own lowest. Except under its clusters, a species is described below as it is with no outer waters.", "outer_waters": "The learned potential searched about 250 arrangements of the outer waters on that form, and B3LYP-D4 relaxed the whole of the likeliest cluster in which the solute keeps its protons and ligands. Its vibrations are from one-sided differences of DFT's forces, less the potential's estimate of their anharmonic error. A solute X has the chemical potential of X(H₂O)₁₂, less that of (H₂O)₁₂ at a twelfth of the liquid's concentration. One minimum so stands for the liquid's many arrangements. Bound waters may come off as it relaxes, which leaves more than 12 outer ones, and those further ones are subtracted at water's own chemical potential. The solute's conformation isn't searched again among the waters, so it may keep an inner hydrogen bond that they would really open. A free ligand, or an ion with only water's ligands, usually has the mean of two or three independent searches. Any CCSD(T) value with outer waters is ωB97M-V's, plus what CCSD(T) changes in the reaction without them, in which each proton is for this counted as H₃O⁺ less H₂O. There is none if a species has another form among the waters.", "free_energies": "All methods share the terms for nuclear motion: a rigid rotor with B3LYP-D4's unscaled harmonic vibrations, from differences of its forces, with Grimme's free-rotor entropy for modes under about 100 cm⁻¹. Small imaginary wavenumbers, which waters' nearly free turns often give, count as real. The terms include the spin's multiplicity and the symmetry number, which for a complex and its clusters is that of its donors on the nearest ideal polyhedron, halved if it's chiral and its ligand isn't. A linear complex has the whole molecule's, if that is larger. Other forms, conformers and orbital degeneracy aren't counted. Solutes are at 1 mol/L, and water is the pure liquid.", "energies": "Final energies are single points by PySCF, in the def2-TZVPD basis with density fitting, in SMD's continuum of water at 25 °C, with SMD18's radii for Br and I and at least 2 Å for each metal. Elements past Kr have def2's scalar-relativistic core potentials, and there is no other relativity, no spin–orbit coupling and no counterpoise correction. The second continuum is C-PCM, with 1.2 times the van der Waals radii (1.32 Å for H, and at least 2.4 Å for metals) and no surface tensions. The values in a vacuum are on the same structures. There most ions with two or more negative charges don't bind their last electrons, which only the basis holds in.", "water": "With outer waters, a water molecule's chemical potential is the step from (H₂O)₁₂ to (H₂O)₁₃, by the means of about 16 searches of each. Without them, it's that of one molecule in the continuum, at 55.34 mol/L.", "protons": "With outer waters, the proton's chemical potential is calculated, as the step from (H₂O)₁₂ to H⁺(H₂O)₁₂. Without them it isn't calculated: its hydration free energy is −1112.5 kJ/mol, which Tissandier and colleagues derived from measurements (as given by Kelly, Cramer and Truhlar, J. Phys. Chem. B 111, 408).", "properties": "Charges, spins and Wiberg's bond orders are of ωB97M-V's orbitals in SMD, in intrinsic atomic orbitals that are built on the free atoms' Hartree–Fock orbitals. The frontier levels are that calculation's too, where the lowest empty one is often a diffuse state, and the dipole is about the centre of mass.", "tests": "Of 464 species that were searched again with twice the starts, 13 came out over 14 kJ/mol lower with outer waters, which is 2.5 powers of ten in a constant, and 13 as much higher. The largest fall was 25 kJ/mol. Of 925 searches of outer waters on ions that had several, 1 ended over 25 kJ/mol above their middle one, or the lower of two. Such a stray is left out, but wouldn't be noticed in a complex with a ligand, which nearly always has only one. In 189 reactions with no outer waters, ωB97M-V/def2-QZVPPD was 2.9 kJ/mol from the main method on average (4.2% of their free energies' mean size). In 189 reactions with no outer waters, ωB97M-V by Psi4 was 0.9 kJ/mol from the main method on average (1.3% of their free energies' mean size).", "runs": "The runs below include those on rival forms, whose warnings needn't apply to the forms that are used."}, "results": [{"model": "with 12 outer waters", "equation": "[Sr(C₂HO₄)(H₂O)₆]⁺ ⇌ [Sr(C₂O₄)(H₂O)₆] + H⁺", "known_error": "Against 183 pKa values of complexes and oxoacids that were measured, or follow from measured constants, ωB97M-V's values with 12 outer waters were 1.6 powers of ten off on average (26% of their mean size), with a mean error of −0.3. The other methods' average misses were: PBE0-D3(BJ) 2.2, r²SCAN-D4 2.6, CCSD(T) 2.1 (on 81). Between like-charged cases that differ only in the ion or the ligand, the 1548 changes were off by 55% of their measured mean size, and 90% of the 1221 of a power of ten or more had the right sign. Within one oxidation state, the 563 changes were off by 80% of their measured mean size, and 85% of the 362 of a power of ten or more had the right sign. The check of ωB97M-V, whose marks were 2 powers of ten, 50% and 85%, was missed. For the 50 with this case's charges, the mean error was −0.1, with a standard deviation of 2.5. For the 4 with this ion, the mean error was +0.3. Too few have this ligand to give an error for those.", "scatter": "Independent searches of one solute's outer waters scatter by about 6 kJ/mol, which here is a standard deviation of about 1.4 in the value.", "pKa": {"ωB97M-V": 3.0, "PBE0-D3(BJ)": 1.3, "r²SCAN-D4": 1.0}, "agreement": "The 3 methods agree in sign, and span 2.0, or 67% of ωB97M-V's value. They share the structures and the model of the water, whose errors aren't in that spread."}, {"model": "with no outer waters", "equation": "[Sr(C₂HO₄)(H₂O)₆]⁺ ⇌ [Sr(C₂O₄)(H₂O)₆] + H⁺", "known_error": "Against 184 pKa values of complexes and oxoacids that were measured, or follow from measured constants, ωB97M-V's values with no outer waters were 3.7 powers of ten off on average (61% of their mean size), with a mean error of −1.6. The other methods' average misses were: PBE0-D3(BJ) 3.7, r²SCAN-D4 3.6, LC-ωPBE-D3(BJ) 3.8, CCSD(T) 4.3 (on 98). Between like-charged cases that differ only in the ion or the ligand, the 1583 changes were off by 91% of their measured mean size, and 87% of the 1256 of a power of ten or more had the right sign. Within one oxidation state, the 564 changes were off by 118% of their measured mean size, and 85% of the 363 of a power of ten or more had the right sign. The check of ωB97M-V, whose marks were 2 powers of ten, 50% and 85%, was missed. For the 50 with this case's charges, the mean error was −2.6, with a standard deviation of 3.1. For the 4 with this ion, the mean error was −0.3. Too few have this ligand to give an error for those.", "pKa": {"ωB97M-V": 3.5, "PBE0-D3(BJ)": 6.0, "r²SCAN-D4": 5.2, "LC-ωPBE-D3(BJ)": 6.0}, "agreement": "The 4 methods agree in sign, and span 2.5, or 71% of ωB97M-V's value. They share the structures and the model of the water, whose errors aren't in that spread.", "in_another_continuum": {"ωB97M-V in C-PCM": 6.5}}], "free_energy's_parts_kJ_per_mol": {"ωB97M-V energy in a vacuum": 1207.4, "ωB97M-V SMD solvation": -29.9, "the protons' cited hydration": -1112.5, "B3LYP-D4 nuclear motion, with spin and symmetry": -45.2, "total with no outer waters": 19.8, "ωB97M-V change to the model with outer waters": -2.7, "total with 12 outer waters": 17.1}, "species": [{"species": "[Sr(C₂HO₄)(H₂O)₆]⁺", "spin": "singlet", "coordination_number": 8, "shape": "dodecahedral", "bonds_to_the_centre": [{"donor": "carboxyl O of C₂HO₄", "B3LYP-D4_lengths_Å": [2.57, 2.686], "ωB97M-V_bond_orders": [0.06, 0.04]}, {"donor": "H₂O", "B3LYP-D4_lengths_Å": [2.602, 2.605, 2.609, 2.612, 2.62, 2.631], "ωB97M-V_bond_orders": [0.05, 0.05, 0.05, 0.05, 0.05, 0.05]}], "ωB97M-V_charges_e": {"Sr": 1.78, "C₂HO₄": -0.93, "H₂O, on average": 0.03}, "the_ligands'_movable_protons_are_on": {"carboxyl O": 1}, "most_positive_proton": {"on": "O", "ωB97M-V_charge_e": 0.434, "B3LYP-D4_bond_length_Å": 0.984}, "ωB97M-V_levels_eV": {"highest filled": -10.245, "lowest empty": 0.334}, "ωB97M-V_dipole_D": 20.71, "ωB97M-V_SMD_solvation_energy_kJ_per_mol": -394.4, "B3LYP-D4_zero_point_energy_kJ_per_mol": 461.6, "symmetry_number": 1, "searched": {"relaxations by the learned potential": 220, "constitutions ranked by DFT": 30, "forms that DFT began to relax": 9}, "other_forms": [{"form": "[Sr(C₂HO₄)(H₂O)₇]⁺", "spin": "singlet", "shape": "dodecahedral", "donors": {"carboxyl O of C₂HO₄": 1, "H₂O": 7}, "the_ligands'_movable_protons_are_on": {"carboxyl O": 1}, "free_energy_above_it_with_no_outer_waters_kJ_per_mol": {"ωB97M-V": 18.4, "PBE0-D3(BJ)": 15.2, "r²SCAN-D4": 13.8, "LC-ωPBE-D3(BJ)": 20.7}}, {"form": "[Sr(C₂HO₄)(H₂O)₅]⁺", "spin": "singlet", "shape": "pentagonal bipyramidal", "donors": {"carboxyl O of C₂HO₄": 2, "H₂O": 5}, "the_ligands'_movable_protons_are_on": {"carboxyl O": 1}, "free_energy_above_it_with_no_outer_waters_kJ_per_mol": {"ωB97M-V": 11.0, "PBE0-D3(BJ)": 7.1, "r²SCAN-D4": 12.1, "LC-ωPBE-D3(BJ)": 6.3}}], "B3LYP-D4_harmonic_wavenumbers_cm⁻¹": "56i 24i 22 30 33 41 45 53 59 71 75 76 83 90 96 99 107 111 122 130 139 147 156 167 170 173 183 191 204 213 218 230 231 234 268 333 336 348 356 370 370 442 479 568 667 720 846 865 1200 1320 1432 1572 1574 1576 1576 1579 1580 1687 1782 3556 3767 3767 3768 3770 3771 3772 3844 3846 3846 3849 3851 3852", "B3LYP-D4_atoms_Å": "Sr 0.000 0.000 0.000; O -2.061 0.931 1.221; C -2.782 1.839 0.743; O -3.786 2.392 1.230; C -2.358 2.354 -0.670; O -1.396 1.909 -1.272; O -3.121 3.306 -1.163; O 2.205 -1.380 -0.039; O 0.682 -0.063 2.540; O 1.180 0.454 -2.294; O -0.791 -2.285 0.988; O 1.235 2.241 0.487; O -1.598 -1.182 -1.689; H 3.042 -1.072 -0.421; H -0.415 -2.625 1.814; H -1.707 -2.143 -1.758; H 1.606 0.000 2.826; H 2.136 0.351 -2.422; H 1.512 2.880 -0.188; H -1.729 -0.847 -2.589; H 1.833 2.386 1.236; H 2.461 -1.983 0.677; H 0.189 0.482 3.173; H 0.944 1.243 -2.807; H -1.014 -3.072 0.467; H -3.823 3.492 -0.499", "forms_compared_with_outer_waters": {"about": "Each is from its own search, and as DFT left it. Their free energies are by ωB97M-V and the learned potential's vibrations, and are unsure by about 10 kJ/mol. ", "forms": [{"form": "[Sr(C₂HO₄)(H₂O)₆]⁺", "spin": "singlet", "shape": "square antiprismatic", "donors": {"carboxyl O of C₂HO₄": 2, "H₂O": 6}, "the_ligands'_movable_protons_are_on": {"carboxyl O": 1}, "free_energy_kJ_per_mol": 0}, {"form": "[Sr(C₂HO₄)(H₂O)₇]⁺", "spin": "singlet", "shape": "dodecahedral", "donors": {"carboxyl O of C₂HO₄": 1, "H₂O": 7}, "the_ligands'_movable_protons_are_on": {"carboxyl O": 1}, "free_energy_kJ_per_mol": 9}]}, "its_clusters_with_outer_waters": [{"hydrogen_bonds_given_to_the_outer_waters": 11, "hydrogen_bonds_taken_from_them": 5, "ωB97M-V_charge_on_them_e": 0.35, "B3LYP-D4_bonds_to_the_centre_Å": {"carboxyl O of C₂HO₄": [2.582, 2.703], "H₂O": [2.603, 2.617, 2.633, 2.643, 2.68, 2.708]}, "ωB97M-V_chemical_potential_less_that_with_no_outer_waters_kJ_per_mol": 12.6}], "the_first_cluster's_B3LYP-D4_atoms_Å": "Sr 0.000 0.000 0.000; O -1.817 0.653 1.715; C -2.339 1.790 1.765; O -3.135 2.264 2.598; C -1.937 2.754 0.607; O -1.173 2.419 -0.284; O -2.485 3.947 0.651; O 2.084 -1.724 -0.134; O 1.034 -0.588 2.402; O 1.181 0.232 -2.341; O -1.127 -2.319 0.353; O 1.729 1.920 0.554; O -1.847 -0.234 -1.839; H 2.176 -2.110 -1.034; H -0.538 -2.956 0.801; H -1.970 -1.169 -2.115; H 1.992 -0.435 2.400; H 2.064 0.677 -2.363; H 1.891 2.578 -0.162; H -1.622 0.271 -2.648; H 2.593 1.466 0.673; H 1.914 -2.468 0.479; H 0.692 -0.042 3.158; H 0.609 0.674 -3.012; H -1.429 -2.736 -0.485; H -3.058 3.977 1.450; O -0.006 -3.914 -3.751; H 0.240 -4.828 -3.540; H 0.761 -3.365 -3.451; O 2.342 3.550 -1.615; H 2.944 2.839 -1.948; H 2.899 4.329 -1.472; O 0.998 -3.307 1.909; H 0.980 -2.433 2.361; H 1.280 -3.954 2.571; O 0.093 1.063 4.334; H 0.223 1.892 3.806; H 0.685 1.149 5.096; O 5.369 0.332 -4.161; H 4.863 -0.043 -4.900; H 5.935 -0.398 -3.862; O 0.446 3.171 2.645; H 0.968 2.765 1.911; H 0.993 3.899 2.975; O -2.006 -2.981 -2.179; H -1.315 -3.376 -2.774; H -2.828 -3.456 -2.368; O 3.923 0.224 0.362; H 4.689 -0.024 0.900; H 3.376 -0.593 0.257; O -0.750 1.437 -3.853; H -0.600 2.355 -3.501; H -0.797 1.513 -4.817; O 3.693 1.288 -2.191; H 4.315 0.939 -2.871; H 3.957 0.900 -1.326; O 1.998 -2.289 -2.843; H 1.668 -1.352 -2.812; H 2.813 -2.263 -3.368; O -0.258 3.766 -2.560; H -0.684 3.442 -1.739; H 0.700 3.743 -2.335"}, {"species": "[Sr(C₂O₄)(H₂O)₆]", "spin": "singlet", "coordination_number": 8, "shape": "square antiprismatic", "bonds_to_the_centre": [{"donor": "carboxyl O of C₂O₄", "B3LYP-D4_lengths_Å": [2.533, 2.552], "ωB97M-V_bond_orders": [0.07, 0.06]}, {"donor": "H₂O", "B3LYP-D4_lengths_Å": [2.625, 2.631, 2.64, 2.646, 2.648, 2.649], "ωB97M-V_bond_orders": [0.05, 0.05, 0.05, 0.04, 0.05, 0.05]}], "ωB97M-V_charges_e": {"Sr": 1.77, "C₂O₄": -1.92, "H₂O, on average": 0.02}, "most_positive_proton": {"on": "O", "ωB97M-V_charge_e": 0.422, "B3LYP-D4_bond_length_Å": 0.97}, "ωB97M-V_levels_eV": {"highest filled": -9.31, "lowest empty": 0.394}, "ωB97M-V_dipole_D": 33.46, "ωB97M-V_SMD_solvation_energy_kJ_per_mol": -424.2, "B3LYP-D4_zero_point_energy_kJ_per_mol": 431.5, "symmetry_number": 1, "searched": {"relaxations by the learned potential": 660, "constitutions ranked by DFT": 82, "forms that DFT began to relax": 12}, "other_forms": [{"form": "[Sr(C₂O₄)(H₂O)₇]", "spin": "singlet", "shape": "square antiprismatic", "donors": {"carboxyl O of C₂O₄": 1, "H₂O": 7}, "free_energy_above_it_with_no_outer_waters_kJ_per_mol": {"ωB97M-V": 16.0, "PBE0-D3(BJ)": 12.9, "r²SCAN-D4": 9.1, "LC-ωPBE-D3(BJ)": 19.3}}, {"form": "[Sr(C₂O₄)(H₂O)₆]", "spin": "singlet", "shape": "capped octahedral", "donors": {"carboxyl O of C₂O₄": 1, "H₂O": 6}, "free_energy_above_it_with_no_outer_waters_kJ_per_mol": {"ωB97M-V": 13.8, "PBE0-D3(BJ)": 5.5, "r²SCAN-D4": 7.3, "LC-ωPBE-D3(BJ)": 11.4}}], "B3LYP-D4_harmonic_wavenumbers_cm⁻¹": "20 29 32 39 50 62 67 70 75 79 80 87 88 97 101 108 116 118 128 134 158 163 172 176 183 189 194 204 209 217 222 225 237 263 332 339 349 354 362 365 384 464 501 566 761 866 884 1343 1454 1576 1577 1577 1578 1579 1585 1620 1626 3769 3769 3769 3770 3770 3771 3845 3847 3847 3849 3849 3850", "B3LYP-D4_atoms_Å": "Sr 0.000 0.000 0.000; O -0.743 -2.245 0.958; C -1.481 -2.318 1.984; O -1.878 -3.369 2.530; C -1.931 -0.938 2.615; O -1.519 0.104 2.025; O -2.650 -0.967 3.635; O -1.687 1.992 -0.430; O 0.827 1.151 -2.237; O 1.202 2.203 0.791; O -1.678 -0.957 -1.777; O 1.613 -1.733 -1.169; O 1.908 -0.522 1.761; H -1.670 -1.904 -1.987; H 0.951 3.063 0.421; H -1.839 2.342 -1.321; H 1.553 1.794 -2.209; H 1.661 -1.778 -2.137; H 1.907 -1.413 2.145; H 2.160 2.258 0.930; H -2.568 1.942 -0.028; H 1.994 0.072 2.523; H 0.980 0.641 -3.047; H -1.864 -0.515 -2.620; H 1.562 -2.658 -0.882", "forms_compared_with_outer_waters": {"about": "Each is from its own search, and as DFT left it. Their free energies are by ωB97M-V and the learned potential's vibrations, and are unsure by about 10 kJ/mol. ", "forms": [{"form": "[Sr(C₂O₄)(H₂O)₆]", "spin": "singlet", "shape": "dodecahedral", "donors": {"carboxyl O of C₂O₄": 2, "H₂O": 6}, "free_energy_kJ_per_mol": 0}, {"form": "[Sr(C₂O₄)(H₂O)₇]", "spin": "singlet", "shape": "square antiprismatic", "donors": {"carboxyl O of C₂O₄": 1, "H₂O": 7}, "free_energy_kJ_per_mol": 6}]}, "its_clusters_with_outer_waters": [{"hydrogen_bonds_given_to_the_outer_waters": 12, "hydrogen_bonds_taken_from_them": 9, "ωB97M-V_charge_on_them_e": 0.12, "B3LYP-D4_bonds_to_the_centre_Å": {"carboxyl O of C₂O₄": [2.583, 2.588], "H₂O": [2.663, 2.674, 2.68, 2.681, 2.686, 2.721]}, "ωB97M-V_chemical_potential_less_that_with_no_outer_waters_kJ_per_mol": 2.8}], "the_first_cluster's_B3LYP-D4_atoms_Å": "Sr 0.000 0.000 0.000; O -0.037 -2.257 1.265; C 0.123 -2.102 2.503; O 0.915 -2.760 3.231; C -0.695 -0.951 3.169; O -0.895 0.059 2.422; O -1.088 -1.093 4.341; O -1.993 1.853 -0.011; O 0.446 1.383 -2.253; O 1.077 2.280 0.926; O -2.124 -0.897 -1.334; O 1.002 -1.789 -1.716; O 2.549 -0.405 0.723; H -1.912 -1.675 -1.907; H 0.401 2.973 1.119; H -2.375 1.908 -0.909; H 1.007 2.155 -2.025; H 1.537 -1.343 -2.412; H 2.798 -1.321 0.987; H 1.638 2.662 0.211; H -2.705 1.523 0.592; H 2.745 0.144 1.516; H 1.018 0.860 -2.858; H -2.372 -0.175 -1.951; H 1.566 -2.534 -1.387; O 2.466 -3.914 -0.839; H 3.277 -4.042 -1.353; H 2.771 -3.654 0.065; O -2.263 1.502 -2.774; H -2.599 1.861 -3.608; H -1.281 1.582 -2.804; O 2.675 1.328 2.878; H 3.459 1.886 2.986; H 2.068 1.825 2.270; O -1.019 4.016 1.294; H -0.965 4.808 0.739; H -1.494 3.343 0.745; O 2.536 -0.893 4.668; H 1.966 -1.569 4.248; H 2.517 -0.136 4.048; O -4.024 -1.551 0.530; H -4.888 -1.626 0.099; H -3.388 -1.338 -0.198; O 3.098 -2.969 1.633; H 2.343 -3.036 2.273; H 3.904 -3.149 2.139; O 2.504 3.024 -1.291; H 2.981 3.849 -1.461; H 3.167 2.293 -1.353; O 3.926 0.691 -1.350; H 3.507 0.236 -0.572; H 4.884 0.603 -1.235; O -1.177 -3.020 -2.763; H -0.306 -2.636 -2.487; H -1.210 -2.915 -3.726; O 2.405 -0.178 -3.434; H 2.828 -0.346 -4.289; H 3.114 0.115 -2.810; O -3.527 0.768 1.959; H -3.811 -0.064 1.513; H -2.636 0.547 2.314"}], "run_times": ["a search by a learned potential (OrbMol-v2, with a cheap continuum), with single points and forces by B3LYP-D4 in C-PCM water in PySCF, 3 runs (28 to 32 atoms): 682 to 1,096 s each on 16 vCPUs (AMD EPYC).", "relaxation of the likeliest forms by B3LYP-D4 in C-PCM water, in PySCF, 3 runs (28 to 32 atoms): 603 to 1,440 s each on 16 vCPUs (AMD EPYC).", "a search by a learned potential (OrbMol-v2, with a cheap continuum), with single points by B3LYP-D4 in C-PCM water in PySCF (3 atoms): 18 s on 8 vCPUs (AMD EPYC).", "relaxation of the likeliest forms by B3LYP-D4 in C-PCM water, in PySCF (3 atoms): 17 s on 4 vCPUs (AMD EPYC).", "vibrations by B3LYP-D4 in C-PCM water, in PySCF (3 atoms): 5 s on 4 vCPUs (AMD EPYC).", "def2-TZVPD single points in PySCF, in four functionals in SMD water, and in ωB97M-V also in C-PCM and a vacuum, 8 runs (3 to 26 atoms): 11 to 1,410 s each on 4 vCPUs (AMD EPYC).", "def2-TZVPD single points in PySCF, in four functionals in SMD water, and in ωB97M-V also in C-PCM and a vacuum, 4 runs (28 to 32 atoms): 803 to 1,127 s each on 8 vCPUs (AMD EPYC).", "vibrations by B3LYP-D4 in C-PCM water, in PySCF, 6 runs (23 to 29 atoms): 468 to 1,327 s each on 16 vCPUs (AMD EPYC, Intel Xeon).", "a search of outer waters by a learned potential (OrbMol-v2, with a cheap continuum), 4 runs (61 to 65 atoms): 819 to 1,900 s each on 32 vCPUs (AMD EPYC, Intel Xeon).", "relaxation with outer waters by B3LYP-D4 in C-PCM water, in PySCF, 4 runs (61 to 65 atoms): 930 to 2,057 s each on 32 vCPUs (AMD EPYC, Intel Xeon).", "def2-TZVPD single points in PySCF, in three functionals in SMD water, 4 runs (61 to 65 atoms): 1,086 to 1,428 s each on 32 vCPUs (AMD EPYC, Intel Xeon).", "vibrations with outer waters by B3LYP-D4 in C-PCM water, in PySCF, 6 runs (61 to 62 atoms): 1,975 to 2,888 s each on 32 vCPUs (AMD EPYC, Intel Xeon).", "a search by a learned potential (OrbMol-v2, with a cheap continuum), with single points by B3LYP-D4 in C-PCM water in PySCF (31 atoms): 654 s on 16 vCPUs (AMD EPYC)."]}